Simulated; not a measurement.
{"formula": "K5Na3Br8", "space_group": "R-3m", "property": "band gap", "method": {"name": "HSE06, without phonons or spin–orbit coupling, but for the values that name the coupling", "program": "dft"}, "notes": ["The change that spin–orbit coupling makes to the gap is from HSE06 made self-consistent with it."], "structure": {"cell": {"a": 8.903, "c": 21.964}, "sites": [["K", "3a", 0, 0, 0], ["K", "3b", 0, 0, 0.5], ["K", "9d", 0.5, 0, 0.5], ["Na", "9e", 0.5, 0, 0], ["Br", "6c", 0, 0, 0.2583], ["Br", "18h", 0.1605, 0.8395, 0.5895]], "relaxed_in": "r²SCAN+rVV10", "starting_structure": "a calculated one from the Alexandria database"}, "values": {"band_gap_eV": 5.51, "gap_type": "direct", "valence_top_at": "Γ", "conduction_bottom_at": "Γ", "least_direct_gap_eV": 5.51, "band_gap_with_spin_orbit_eV": 5.33, "least_direct_gap_with_spin_orbit_eV": 5.33}, "ground_state": {"method": "r²SCAN+rVV10", "program": "dft", "energy_above_hull_meV_per_atom": 18, "band_gap_eV": 4.92, "magnetic_order": "none"}, "notes_on_the_results": {"on_the_method": {"known_error": "In our tests on ten ionic halides to which it gave 4 to 6 eV, HSE06 was 1.1 to 2.6 eV narrower than the measured band gap."}}, "run_times": {"this_property": ["HSE06 single point with band energies (16 atoms, 16 k-points, bands at 2 k-points): 29 s on 16 vCPUs (Intel Xeon).", "r²SCAN+SOC single point with band energies (16 atoms, 16 k-points, with a search for the band edges over many further k-points): 17 s on 16 vCPUs (Intel Xeon).", "HSE06+SOC single point (16 atoms, 16 k-points): 71 s on 16 vCPUs (AMD EPYC).", "r²SCAN single point, 2 runs (16 atoms): 9 s (3×3×3 k-mesh) and 30 s (108 k-points) on 4 vCPUs (Intel Xeon).", "r²SCAN single point with band energies (16 atoms, 3×3×3 k-mesh, bands at 35 k-points): 7 s on 16 vCPUs (Intel Xeon).", "r²SCAN single point with band energies (16 atoms, 3×3×3 k-mesh, bands at 3 k-points): 19 s on 4 vCPUs (Intel Xeon).", "Together these used 37 vCPU-minutes."]}}